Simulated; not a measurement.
{"formula": "FeScF6", "space_group": "Fm-3m", "property": "Bader charges", "method": {"name": "r²SCAN+U (U = 2.5 eV on Fe), with Bader's analysis of the density", "program": "our DFT code", "known_error": "In our tests on over 100 crystals, our DFT code's and VASP's mean charges of an element differed by 0.01 e in the median, and by about 0.3 e at most, in perchlorates, where our DFT code's match a calculation with all the electrons."}, "notes": ["A Bader charge is not an oxidation state: in a salt it's usually smaller, and in an alloy it also counts how the atoms share the space.", "Our own script averages the atoms' charges, and gives any maximum of the density on a bond between two like atoms of a non-metal or metalloid to those atoms.", "The remaining notes are on the crystal's structure and ground state.", "In our tests on five chlorides and bromides, the gap in r²SCAN with a U was up to 1.5 eV too narrow. We have tested no fluoride, whose gap may be several eV too narrow.", "r²SCAN+U can choose the wrong magnetic order, or give one to a crystal that really has none."], "values": {"mean_charges_e": {"Fe": 2.2, "Sc": 2.29, "F": -0.75}, "mean_basin_volumes_Å3": {"Fe": 7.2, "Sc": 8.2, "F": 16.0}}, "structure": {"cell": {"a": 7.892}, "sites": [["Fe", "4a", 0, 0, 0], ["Sc", "4b", 0.5, 0.5, 0.5], ["F", "24e", 0.2449, 0, 0]], "relaxed_in": "r²SCAN+U (U = 2.5 eV on Fe)", "starting_structure": "a calculated one from the Alexandria database"}, "ground_state": {"method": "r²SCAN+U", "program": "our DFT code", "energy_above_hull_meV_per_atom": 12, "magnetic_order": "antiferromagnetic"}, "notes_on_the_results": {"notes": ["The basins leave out 9% of the cell, where the density is under 0.001 electrons per bohr³."]}, "run_times": {"this_property": ["Our DFT code, r²SCAN+U single point with Bader charges (16 atoms, 256 k-points, spin-polarised): 17 s on 16 vCPUs (AMD EPYC)."]}}